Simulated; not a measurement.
{"formula": "Ba8RhIr2", "space_group": "C2/m", "property": "Mössbauer parameters", "of": {"nucleus": "193Ir"}, "method": {"name": "r²SCAN+rVV10", "program": "dft", "known_error": "These runs use the DFT code's usual PAW data, as the ground state did."}, "notes": ["The hyperfine field rests on the calculated magnetic order, leaves out its orbital and dipolar parts, which can be as large, and isn't given as a value. It has hardly been tested at this nucleus, and may be several times off.", "Spin–orbit coupling is left out, which can move the gradients at and beside Ir. In our tests it moved some heavy elements' by next to nothing, and Bi's in Bi₂Se₃ by over half.", "The gradients are those of the magnetic state, whose order, uneven filling of the orbitals or slight distortion can give a site a gradient or an asymmetry that the structure's symmetry forbids.", "Where the asymmetry is near 1, the signs and Vzz's axis say little."], "caution": "The crystal's structure or ground state is in some doubt; see the notes after the results.", "structure": {"cell": {"a": 14.428, "b": 9.089, "c": 7.594, "beta": 93.07}, "sites": [["Ba", "4i", 0.1353, 0, 0.2981], ["Ba", "4i", 0.3842, 0, 0.705], ["Ba", "8j", 0.1332, 0.2315, 0.8334], ["Rh", "2a", 0, 0, 0], ["Ir", "4i", 0.2727, 0, 0.9895]], "relaxed_in": "r²SCAN+rVV10", "starting_structure": "a calculated one from the Alexandria database"}, "values": {"sites": {"Ir": {"isomer_shift_mm_per_s": 3.12, "quadrupole_splitting_mm_per_s": 1.39, "Vzz_1e21_V_per_m2": 8.13, "asymmetry": 0.84, "Vzz_axis": "towards a neighbouring Ba", "contact_hyperfine_field_T": null}}}, "ground_state": {"method": "r²SCAN+rVV10", "program": "dft", "energy_above_hull_meV_per_atom": 71, "magnetic_order": "ferromagnetic", "kind_of_order_is_decided_in_this_method": false}, "notes_on_the_results": {"notes": ["The parameters are for atoms at rest. Velocities are for the γ ray of 73 keV. The splitting has the sign of eQVzz, for the ground level's tabulated quadrupole moment Q of +751 mb (Stone, IAEA, INDC(NDS)-0833, 2021).", "At Ir the calculation gives a contact hyperfine field of +7.2 T, counted as positive along the crystal's net spin moment.", "The isomer shift is against Ir metal, from the density at the nucleus by a straight line that is fitted to the measured shifts of 7 sites. So few sites make the known error itself unsure, and five of them are complex ions, which we calculated in salts of our own choice.", "The remaining notes are on the crystal's structure and ground state.", "The magnetic order is undecided, since no order with opposed spins was tried. DFT often gives a metal weak moments that the real one lacks, so this one's may not be real."]}, "run_times": {"this_property": ["r²SCAN+rVV10 single point with electric field gradients (11 atoms, 420 k-points, spin-polarised): 8.1 min on 16 vCPUs (Intel Xeon).", "r²SCAN+rVV10 single point with electric field gradients on a coarser k-mesh as a check (11 atoms, 192 k-points, spin-polarised): 3.0 min on 16 vCPUs (Intel Xeon).", "Together these used 2.9 vCPU-hours."]}}